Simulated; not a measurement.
{"stack_from_the_bottom_up": "Rh(111) | Al(111)", "subject": "The electrical resistance and the adhesion of a clean, sharp join of two conductors, as at the floor of a via in a chip's wiring.", "series": ["Sharp joins with Rh(111) (what changes is the other conductor, and with it the match of the lattices)", "Sharp joins with Al(111) (what changes is the other conductor, and with it the match of the lattices)"], "method": {"structure": "Plane-wave PAW r²SCAN in our DFT code, at 0 K, with a smooth cutoff centred on 450 eV and no spin–orbit coupling. The slab has 40 atoms and 26 Å², with vacuum beyond it and a dipole correction. Its crystals share one plane lattice, at which each bulk was relaxed along the normal. Each lead's outer planes keep that bulk's spacing, and the upper ones move as one block. The rest was relaxed with 28 k-points in the plane and 0.2 eV of Gaussian smearing, without spin.", "search": "The learned potentials PET-MAD-XS and PET-MAD proposed forms, in 360 relaxations and short anneals. Those varied each crystal's translation and twin, and the number of each lead's atoms at its face (by whole formula units), which come from or go to its bulk. 2 of 2 independent searches ended within 0.01 J/m² of PET-MAD's lowest. r²SCAN relaxed 6 forms, and the lowest that kept both leads' crystals whole is given. The faces, their terminations and orientation, and the repeat were chosen, and not searched. The interfaces were kept sharp, so mixing and reaction weren't tried.", "resistance": "Landauer transmission at zero bias between two semi-infinite perfect crystals, from plane-wave PAW DFT in our DFT code, in r²SCAN, PBEsol and LAK (the meta-GGA of Lebeda, Aschebrock and Kümmel), all on one structure. The junction's potential comes from a slab of 76 atoms, with about 15 Å or more of each crystal, k-points that span 38 Å or more, a Gaussian smearing of 0.1 eV and no search for lower electronic states. Each crystal's potential comes from a bulk run of its own. The plane waves fade out smoothly around 450 eV in r²SCAN, 360 eV in PBEsol and 570 eV in LAK. The conductance per area, G, is averaged over the electrons' energies at 300 K, with the atoms at rest, and is summed over 202 inequivalent k-points in r²SCAN, on a fixed mesh of 20×20. With G₁ and G₂ the perfect crystals' ballistic conductances, the specific resistance is 1/G − (1/G₁ + 1/G₂)/2, a formula that takes the arriving electrons' directions to be randomised. 1 fΩ m² is 10⁻¹⁵ Ω m².", "adhesion": "The work of adhesion parts two materials. A bare lead is left with a perfect, pure face, for which any atoms come from or go to its bulk. Each half keeps the stack's plane lattice, and was shaken and relaxed by r²SCAN, with no search for reconstructions. The energies are single points with 66 k-points and 0.15 eV of smearing, extrapolated to none, each with a search for lower electronic states, which tries other magnetic orders in r²SCAN only. PBEsol and RPBE use r²SCAN's structures, scaled evenly to their own mean volume of the two leads."}, "checks_and_errors": {"resistance": "This method missed its lab check. On sharp joins of 27 pairs of elemental metals, the main method differed from the resistances measured in cold, mostly sputtered multilayers by a factor of 1.8 on average, with 16 too high, and several off by over threefold. A magnet counted by a quarter of the sum of its two spins' resistances. Without the 4 pairs that mix most in those samples the mean factor was 1.6. Where two pairs' measurements differ by over 75%, it ordered them rightly 83% of the time. Through a layer of h-BN it was many orders of magnitude under the one measurement, whose transferred sheet may not have been in clean contact. We found no usable measurement for a conducting liner, a residue or a compound's join. As a second code, SIESTA with TBtrans repeated 88 of our smaller junctions in PBEsol, on the same structures and by the same formula. Of those, 53 had a liner or residue, and 81 were drawn at random. It gave no result on 2 more. It hadn't finished 2 more. Our DFT code's whole resistance differed from SIESTA's by a median 1.9%, and by at most 17%.", "adhesion": "Works of adhesion missed our lab check, on 12 similar pairs, nearly all with Cu. Clean cells at 0 K differed from the measurements, most of which were made hot, by 99% of their size on average (10 too high).", "our_tests_of_these_stacks": "In 12 stacks, longer leads with refined k-points moved the resistance by under 4%, but by 9% through graphene. In eight, denser k-points moved the work by under 1%. Relaxing 4 Å more of each lead moved the work by up to 3%, and the resistance by up to 4% in six joins and by 5, 9 and 21% through three crystalline films. In 12 joins drawn at random, a search of twice the effort from another seed found a form over 0.01 J/m² lower once, by 0.02 J/m². Another orientation can change both values far more.", "limits": "A real join is often rough, mixed or contaminated. A small repeat has no widely spaced misfit dislocations, and fixes the crystals' orientation and strain."}, "layers_in_r²SCAN": {"lower Rh": {"crystal": "fcc", "surface_cells": 4, "principal_strains_in_the_plane_percent": [2.6, 2.6], "strain_along_the_normal_percent": -1.4}, "upper Al": {"crystal": "fcc", "surface_cells": 4, "principal_strains_in_the_plane_percent": [-2.4, -2.4], "strain_along_the_normal_percent": 1.9, "least_angle_between_its_closest_rows_and_those_of_the_crystal_below_deg": 0}, "atoms_added_to_the_lower_and_the_upper_lead's_perfect_face": [0, 0]}, "resistance": {"by_method": {"r²SCAN": {"specific_resistance_fOhm_m2": 0.641, "conductance_per_fOhm_m2": 0.8249, "perfect_crystal's_ballistic_conductance_per_fOhm_m2": {"lower Rh": 2.16, "upper Al": 1.47}, "percent_of_channels_reflected": {"lower Rh": 61.9, "upper Al": 43.8}, "percent_that_must_reflect_for_want_of_a_channel_at_the_same_wavevector_of_this_cell": {"lower Rh": 33.0, "upper Al": 1.0}, "change_in_the_resistance_on_every_other_k_point_percent": 1.6}, "PBEsol": {"specific_resistance_fOhm_m2": 0.629, "conductance_per_fOhm_m2": 0.8397, "perfect_crystal's_ballistic_conductance_per_fOhm_m2": {"lower Rh": 2.14, "upper Al": 1.52}, "percent_of_channels_reflected": {"lower Rh": 60.8, "upper Al": 44.8}, "percent_that_must_reflect_for_want_of_a_channel_at_the_same_wavevector_of_this_cell": {"lower Rh": 30.0, "upper Al": 1.0}, "change_in_the_resistance_on_every_other_k_point_percent": 1.1}, "LAK": {"specific_resistance_fOhm_m2": 0.655, "conductance_per_fOhm_m2": 0.8141, "perfect_crystal's_ballistic_conductance_per_fOhm_m2": {"lower Rh": 2.18, "upper Al": 1.45}, "percent_of_channels_reflected": {"lower Rh": 62.7, "upper Al": 43.9}, "percent_that_must_reflect_for_want_of_a_channel_at_the_same_wavevector_of_this_cell": {"lower Rh": 34.0, "upper Al": 1.0}, "change_in_the_resistance_on_every_other_k_point_percent": 2.4}}, "range_across_methods_as_percent_of_their_mean": 4.0, "what_it_adds_to_a_via_of_10_by_10_nm_in_r²SCAN_ohm": 6.41, "specific_resistance_if_the_join_scattered_every_electron_at_random_from_r²SCAN's_leads_fOhm_m2": 0.572}, "adhesion": {"lower Rh | upper Al": {"work_of_adhesion_J_m2": {"r²SCAN": 5.13, "PBEsol": 5.27, "RPBE": 4.36}, "work_functions_of_the_parted_faces_in_r²SCAN_eV": {"lower half": 5.05, "upper half": 4.05}}}, "with_copper_for_comparison": {"Cu(111) | Rh(111)": {"specific_resistance_fOhm_m2": {"r²SCAN": 0.422, "PBEsol": 0.427, "LAK": 0.418}, "work_of_adhesion_J_m2": {"r²SCAN": 3.27, "PBEsol": 3.48, "RPBE": 2.46}}, "Cu(111) | Al(111)": {"specific_resistance_fOhm_m2": {"r²SCAN": 0.381, "PBEsol": 0.328, "LAK": 0.408}, "work_of_adhesion_J_m2": {"r²SCAN": 2.55, "PBEsol": 2.68, "RPBE": 1.96}}}, "bonds_and_charges_in_r²SCAN": {"lower Rh | upper Al": {"spacing_of_the_two_first_layers_A": 1.94, "their_ranges_of_heights_A": [0.0, 0.0], "pairs_of_the_two_materials": {"Rh-Al": {"shortest_A": 2.51, "within_3.16_A": {"per_nm2": 45.6, "mean_A": 2.51}}}, "atoms_at_the_interface": {"lower Rh": {"Rh": {"atoms": 4, "mean_bader_charge_e": -1.2, "mean_hirshfeld_moment_muB": -0.02}}, "upper Al": {"Al": {"atoms": 4, "mean_bader_charge_e": 1.31, "mean_hirshfeld_moment_muB": 0.0}}}}, "the leads' deeper relaxed planes": {"lower Rh": {"Rh": {"atoms": 8, "mean_bader_charge_e": 0.0, "mean_hirshfeld_moment_muB": -0.13}}, "upper Al": {"Al": {"atoms": 8, "mean_bader_charge_e": -0.05, "mean_hirshfeld_moment_muB": 0.0}}}, "net_bader_charge_e_per_nm2": {"lower Rh": -18.3, "upper Al": 18.3}}, "notes": ["r²SCAN found moments of up to 0.5 μB in the stack and 0.6 μB in the lower half, counting the slab's far faces. The other methods' single points lost them, so those moments may be an artefact of r²SCAN."], "structure": {"about": "The relaxed slab. Its first 8 atoms and its next 8 are perfect crystal, which the lower and the upper lead continue.", "cell_A": [[5.5121, 0.0, 0.0], [-2.756, 4.7736, 0.0], [0.0, 0.0, 33.0]], "atoms_A": [["Rh", 0.0, 3.182, 8.664], ["Rh", 1.378, 0.796, 8.664], ["Rh", 2.756, 3.182, 8.664], ["Rh", 4.134, 0.796, 8.664], ["Rh", -1.378, 3.978, 6.5], ["Rh", 0.0, 1.591, 6.5], ["Rh", 1.378, 3.978, 6.5], ["Rh", 2.756, 1.591, 6.5], ["Al", 2.759, 1.533, 24.189], ["Al", 0.003, 1.533, 24.189], ["Al", -1.375, 3.92, 24.189], ["Al", 1.381, 3.92, 24.189], ["Al", 4.137, 2.329, 26.54], ["Al", 1.381, 2.329, 26.54], ["Al", 0.003, 4.715, 26.54], ["Al", 2.759, 4.715, 26.54], ["Rh", 4.138, 0.796, 15.185], ["Rh", 2.76, 3.183, 15.185], ["Rh", 1.382, 0.796, 15.185], ["Rh", 0.004, 3.183, 15.185], ["Rh", 2.76, 1.593, 12.958], ["Rh", 1.382, 3.98, 12.958], ["Rh", 0.004, 1.593, 12.958], ["Rh", -1.374, 3.98, 12.958], ["Rh", 1.38, 2.387, 10.796], ["Rh", 2.758, 0.001, 10.796], ["Rh", -1.376, 2.387, 10.796], ["Rh", 0.002, 0.001, 10.796], ["Al", 1.381, 3.976, 17.122], ["Al", -1.375, 3.976, 17.122], ["Al", 0.003, 1.589, 17.122], ["Al", 2.759, 1.589, 17.122], ["Al", -2.753, 4.762, 19.464], ["Al", 0.003, 4.762, 19.464], ["Al", 1.381, 2.375, 19.464], ["Al", -1.375, 2.375, 19.464], ["Al", 1.381, 0.762, 21.824], ["Al", 4.137, 0.762, 21.824], ["Al", 2.759, 3.149, 21.824], ["Al", 0.003, 3.149, 21.824]]}, "run_times": ["r²SCAN relaxation of a bulk crystal, in our DFT code, 2 runs (1 atoms): 4 s each on 8 vCPUs (AMD EPYC).", "r²SCAN relaxation of the bulk crystals on their common plane lattice, in our DFT code (1 atoms): 12 s on 16 vCPUs (AMD EPYC).", "search for the stack's forms with the learned potentials PET-MAD-XS and PET-MAD, 2 runs (40 atoms): 189 to 249 s each on 16 vCPUs (Intel Xeon).", "r²SCAN relaxation of the stack, in our DFT code, 6 runs (40 atoms): 131 to 244 s each on 16 vCPUs (AMD EPYC 9755, Intel Xeon).", "r²SCAN single point, in our DFT code, 4 runs (20 to 40 atoms): 79 to 1,091 s each on 16 vCPUs (Intel Xeon).", "r²SCAN relaxation of one of the parted halves, in our DFT code, 3 runs (20 atoms): 16 to 76 s each on 16 vCPUs (Intel Xeon).", "PBEsol relaxation of a bulk crystal, in our DFT code, 2 runs (1 atoms): 4 to 9 s each on 8 vCPUs (AMD EPYC).", "PBEsol single point, in our DFT code, 3 runs (20 to 40 atoms): 41 to 289 s each on 16 vCPUs (Intel Xeon).", "RPBE relaxation of a bulk crystal, in our DFT code, 2 runs (1 atoms): 5 to 6 s each on 8 vCPUs (AMD EPYC).", "RPBE single point, in our DFT code, 3 runs (20 to 40 atoms): 31 to 133 s each on 16 vCPUs (AMD EPYC).", "r²SCAN transmission in our DFT code (76 atoms): 36 s on one H100.", "PBEsol transmission in our DFT code (76 atoms): 27 s on one H100.", "LAK transmission in our DFT code (76 atoms): 34 s on one H100."]}